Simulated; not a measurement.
{"formula": "Y2IrGa2", "space_group": "C2/m", "property": "relaxed structure and formation energy", "method": {"name": "r²SCAN", "program": "dft", "known_error": "On alloys and other crystals with few anions or none in our tests, it missed measured formation enthalpies by 0.05 eV per atom and volumes by 1.5% on average. Its competing phases and elements may have used any of our builds. Put on one zero, their energies agreed within 0.13 meV per atom in nine of ten, but about one magnetic run in fifty ended in another state."}, "notes": ["A learned potential took the relaxation's first steps, and DFT finished it. No distortion of lower symmetry was looked for, except any that an order of spins or orbitals brings, so the crystal may be unstable against one.", "The values with spin–orbit coupling rest on a further run, with no atom moved. All the others leave it out.", "The hull is built from a list of measured and predicted phases of these elements, in the same method. Most of those were relaxed by a learned potential and then loosely by DFT, which in a few left the potential's cell as it was.", "In our tests the cohesive energies of 22 transition metals missed by 0.4 eV per atom on average, and a compound carries its elements' errors in proportion.", "The states at the Fermi level are averaged over about 0.1 eV.", "A label such as Y1 counts that element's sites, in the structure's order.", "The formation energy is relative to hcp Y (ferromagnetic in r²SCAN, unlike the real metal; the moments lower that metal by about 40 meV per Y atom), fcc Ir and α-Ga.", "Our list of phases has no other structure of this formula, so none was compared."], "structure": {"cell": {"a": 10.854, "b": 4.243, "c": 10.328, "beta": 117.43}, "sites": [["Y", "4i", 0.0048, 0, 0.3293], ["Y", "4i", 0.1871, 0, 0.1192], ["Ir", "4i", 0.2755, 0, 0.647], ["Ga", "4i", 0.3543, 0, 0.445], ["Ga", "4i", 0.4819, 0, 0.1157]], "relaxed_in": "r²SCAN", "before_relaxation": {"source": "a calculated one from the Alexandria database", "space_group": "C2/m", "cell": {"a": 10.833, "b": 4.15, "c": 10.62, "beta": 115.8}, "sites": [["Y", "4i", 0.0051, 0, 0.3294], ["Y", "4i", 0.1897, 0, 0.1208], ["Ir", "4i", 0.2832, 0, 0.6653], ["Ga", "4i", 0.3499, 0, 0.448], ["Ga", "4i", 0.4748, 0, 0.111]]}}, "values": {"formation_energy_eV_per_atom": -0.863, "energy_above_hull_meV_per_atom": 12, "cohesive_energy_eV_per_atom": 5.07, "band_gap_eV": 0.0, "states_at_fermi_level_per_eV_per_atom": 0.48, "unenhanced_sommerfeld_coefficient_mJ_per_K2_per_mol_of_atoms": 1.14, "density_g_per_cm3": 8.02, "volume_Å3_per_atom": 21.11, "magnetic_order": "none", "formation_energy_with_spin_orbit_eV_per_atom": -0.86, "band_gap_with_spin_orbit_eV": 0.0, "states_at_fermi_level_with_spin_orbit_per_eV_per_atom": 0.49, "dimensions_of_bonding": 3, "is_polar": false, "nearest_neighbours_Å": {"Ir–Ga": 2.48, "Ga–Ga": 2.6, "Y–Ga": 2.99}, "neighbours": {"Y1": "7 Ga at 2.99 to 3.41 Å, 4 Ir (2 at 3.12, 1 at 3.16 and 1 at 3.24 Å) and 4 Y (1 at 3.55, 1 at 3.58 and 2 at 3.77 Å)", "Y2": "6 Ga at 3.00 to 3.22 Å, 2 Ir at 3.10 Å and 4 Y (1 at 3.55, 1 at 3.65 and 2 at 3.77 Å)", "Ir": "4 Ga (2 at 2.48, 1 at 2.59 and 1 at 2.64 Å) and 6 Y at 3.10 to 3.24 Å", "Ga1": "3 Ir (2 at 2.48 and 1 at 2.59 Å), 1 Ga at 2.83 Å and 5 Y (3 at 3.00 and 2 at 3.22 Å)", "Ga2": "1 Ga at 2.60 Å, 1 Ir at 2.64 Å (Ga–Ga–Ir 110°) and 7 Y at 2.99 to 3.22 Å"}, "shortest_distances_of_other_pairs_Å": {"Ir–Ir": 3.53}, "lowest_mixture_of_other_formulas": [{"formula": "Y6Ir5Ga7", "space_group": "P6_3/mcm", "share_of_atoms": 0.514, "formation_energy_eV_per_atom": -0.924, "structure_is_by_analogy": true}, {"formula": "YGa", "space_group": "Cmcm", "share_of_atoms": 0.286, "formation_energy_eV_per_atom": -0.764, "structure_is_from": "the Materials Project"}, {"formula": "Y3Ir2Ga2", "space_group": "Pbcm", "share_of_atoms": 0.2, "formation_energy_eV_per_atom": -0.908, "structure_is_from": "Alexandria"}], "energy_above_that_mixture_meV_per_atom": 12}, "notes_on_the_results": {"notes": ["No lower state came from starting with parallel spins."]}, "run_times": {"relaxation_and_ground_state": ["The learned potential PET-MAD, first guess at the structure, which DFT may not use (10 atoms): 12 s on 4 vCPUs (AMD EPYC).", "r²SCAN single point, 2 runs (10 atoms): 15 s (196 k-points, light settings) and 26 s (48 k-points, spin-polarised) on 4 vCPUs (AMD EPYC).", "r²SCAN single point, 3 runs (10 atoms): from 10 s (480 k-points) to 11 s (196 k-points, spin-polarised, light settings) on 16 vCPUs (AMD EPYC), summing to 31 s.", "r²SCAN relaxation (10 atoms, 200 k-points, 9 steps): 20 s on 16 vCPUs (AMD EPYC).", "r²SCAN single point with band energies (10 atoms, 240 k-points, bands at 282 k-points): 23 s on 16 vCPUs (AMD EPYC).", "r²SCAN single point with density of states (10 atoms, 98 k-points, 784-point k-mesh for the density of states): 11 s on 16 vCPUs (AMD EPYC).", "r²SCAN+SOC single point with density of states (10 atoms, 98 k-points, 784-point k-mesh for the density of states): 33 s on 16 vCPUs (AMD EPYC).", "Together these used 35 vCPU-minutes."]}}